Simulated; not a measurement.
{"formula": "Zn2(SeO3)Cl2", "space_group": "P2_1/c", "property": "band gap", "method": {"name": "HSE06, without phonons or spin–orbit coupling, but for the values that name the coupling", "program": "dft", "known_error": "In our tests on crystals other than halides to which it gave 4 to 6 eV, HSE06 missed 14 measured band gaps by 0.4 eV on average, nearly always too narrow, and 28 edges of absorption by as much, either way."}, "notes": ["Coordinates of k are in the reciprocal axes of the conventional cell."], "values": {"band_gap_eV": 5.67, "gap_type": "direct", "valence_top_at": "zone-boundary point k = (0.5, 0, 0)", "conduction_bottom_at": "zone-boundary point k = (0.5, 0, 0)", "least_direct_gap_eV": 5.67, "band_gap_with_spin_orbit_eV": 5.66}, "structure": {"cell": {"a": 7.581, "b": 10.216, "c": 7.603, "beta": 99.63}, "sites": [["Zn", "4e", 0.0872, 0.2213, 0.127], ["Zn", "4e", 0.2309, 0.5129, 0.8929], ["Se", "4e", 0.19, 0.0323, 0.8148], ["Cl", "4e", 0.2259, 0.7223, 0.9663], ["Cl", "4e", 0.4044, 0.0991, 0.2394], ["O", "4e", 0.0143, 0.0459, 0.2203], ["O", "4e", 0.1249, 0.1831, 0.8786], ["O", "4e", 0.1971, 0.0899, 0.6044]], "relaxed_in": "r²SCAN+rVV10", "starting_structure": "a measured one from the Crystallography Open Database"}, "ground_state": {"method": "r²SCAN+rVV10", "program": "dft", "energy_above_hull_meV_per_atom": 1, "band_gap_eV": 4.6, "magnetic_order": "none"}, "notes_on_the_results": {"notes": ["The valence bands are as high at a point near k = (0.38, 0, 0.16), to within 0.01 eV.", "The gap with spin–orbit coupling is HSE06's, less the 0.01 eV that the coupling takes from the gap in r²SCAN on this structure."]}, "run_times": {"this_property": ["HSE06 single point with band energies (32 atoms, 8 k-points, bands at 5 k-points): 36 s on 16 vCPUs (AMD EPYC).", "r²SCAN single point (32 atoms, 16 k-points): 24 s on 4 vCPUs (AMD EPYC).", "r²SCAN single point (32 atoms, 72 k-points): 18 s on 16 vCPUs (AMD EPYC).", "r²SCAN single point with band energies, 2 runs (32 atoms, 16 k-points): 16 s (bands at 18 k-points) and 24 s (bands at 64 k-points) on 16 vCPUs (AMD EPYC).", "r²SCAN+SOC single point with band energies (32 atoms, 16 k-points, with a search for the band edges over many further k-points): 32 s on 16 vCPUs (AMD EPYC).", "Together these used 35 vCPU-minutes.", "Of these, the runs added for a study of the band edges with spin–orbit coupling (methods run: r²SCAN, r²SCAN+SOC) used 26 vCPU-minutes.", "A calculation may also rest on runs that weren't added for it."]}}